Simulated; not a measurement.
{"material": "amorphous Al₂Hf₂O₇ on InAs", "family": "amorphous insulators on silicon, germanium and other cubic channels", "design": {"channel": "InAs", "host": "Al", "guest": "Hf", "share": 0.5, "nitrogen": 0}, "what": "one cell of amorphous Al₂Hf₂O₇", "formula": "Al20Hf20O70", "method": "Quenched from the melt with the learned potential PET-MAD, which also gave the vibrations, and relaxed with its cell in r²SCAN (our DFT code). The gap with vibrations is from one snapshot, so its difference from the gap at rest is noisy. A gap is at Γ. It passes over one filled level for every 20 anions, and up to as many empty ones that are spread over fewer than ten atoms. The optical permittivity is from r²SCAN in VASP.", "check_against_measurements": {"summary": "This method failed its check, against internal photoemission from one group on 12 channels and photoemission from seven groups on silicon. Between channels, a change in the insulator's conduction edge over the channel's valence edge was 0.68 eV off (root mean square), where 0.5 was allowed and predicting no change gives 0.70. A change of insulator was 0.69 eV off for electrons, against 0.64, and 0.87 for holes, against 0.92. Without silica, both were about twice as far off as predicting no change. Against internal photoemission, the conduction edges of insulators other than silica lay 0.5 eV too low on silicon, on average, and 0.5 eV too high on germanium. Barriers for holes were 0.7 eV too high on average, and Al₂O₃'s and HfO₂'s on silicon 0.9 to 2.3 eV too high. Nine of the alloy channels weren't compared, SiGe among them. The channel's gap, which the barrier for electrons subtracts, is unchecked, as are the density, the permittivity and the bonds.", "properties": {}}, "caveats": ["By our own rule, a cell is partly crystallised if its cations' strongest Bragg peak is over half a perfect crystal's. Glassy ones have 0.15 to 0.4 of it, and some lie between.", "The hybrid's gaps of these glasses can miss those of real films by about 2 eV either way. Silica's is 9.9 eV against a measured 8.9 (Afanas'ev and Stesmans, 2000)."], "quench_ps": 14.1, "partly_crystallised": false, "density_g_cm3": 6.35, "optical_permittivity_zz": 3.397, "gap_ev": {"r2scan": 4.904, "hse06": 5.975, "dielectric_dependent_pbe0": 7.151, "dielectric_dependent_pbe0_with_vibrations": 6.899}, "cations": {"Al": {"anions_around": 4.55, "median_bond_angstrom": 1.807}, "Hf": {"anions_around": 6.3, "median_bond_angstrom": 2.112}}, "largest_force_left_ev_angstrom": 0.035, "structure_from_learned_potential": {"lattice_angstrom": [[11.104, 0.0, 0.0], [0.0, 11.104, 0.0], [0.0, 0.0, 11.104]], "sites_fractional": [["Al", 0.8036, 0.0852, 0.2754], ["O", 0.5436, 0.5165, 0.6985], ["O", 0.5083, 0.0862, 0.8491], ["Al", 0.7597, 0.2587, 0.68], ["O", 0.274, 0.4032, 0.3376], ["O", 0.5538, 0.6606, 0.4867], ["O", 0.6105, 0.8568, 0.0518], ["Hf", 0.3817, 0.7162, 0.4901], ["O", 0.6642, 0.7559, 0.2496], ["O", 0.1622, 0.3473, 0.5446], ["O", 0.4735, 0.36, 0.8904], ["O", 0.0439, 0.3158, 0.2139], ["O", 0.7717, 0.0911, 0.4333], ["O", 0.5077, 0.265, 0.3025], ["Hf", 0.2378, 0.9354, 0.6147], ["Al", 0.8737, 0.0213, 0.9708], ["Hf", 0.1618, 0.4994, 0.4354], ["O", 0.6373, 0.7748, 0.7853], ["Al", 0.3905, 0.3559, 0.2422], ["Hf", 0.34, 0.2788, 0.0049], ["O", 0.3737, 0.0288, 0.6833], ["Al", 0.6924, 0.7278, 0.0981], ["Al", 0.5153, 0.113, 0.6817], ["O", 0.7939, 0.2704, 0.8325], ["Hf", 0.2039, 0.6062, 0.7093], ["O", 0.1123, 0.8339, 0.2219], ["O", 0.7337, 0.5424, 0.3882], ["O", 0.0525, 0.5621, 0.6254], ["O", 0.5281, 0.3781, 0.4982], ["Hf", 0.987, 0.7351, 0.9563], ["Hf", 0.5587, 0.9089, 0.2338], ["O", 0.1871, 0.6959, 0.8683], ["O", 0.2983, 0.4749, 0.7631], ["O", 0.7963, 0.4024, 0.6124], ["Al", 0.9467, 0.2653, 0.8597], ["Al", 0.785, 0.5205, 0.0054], ["O", 0.5235, 0.2094, 0.0653], ["Hf", 0.9837, 0.3116, 0.5615], ["O", 0.6022, 0.8929, 0.4121], ["O", 0.609, 0.2435, 0.7161], ["O", 0.9381, 0.7167, 0.7784], ["Hf", 0.6279, 0.2341, 0.911], ["Al", 0.9082, 0.2609, 0.1446], ["O", 0.9807, 0.906, 0.0321], ["O", 0.5422, 0.1152, 0.5201], ["Al", 0.4673, 0.237, 0.4578], ["Al", 0.1765, 0.6882, 0.2029], ["Hf", 0.3466, 0.7222, 0.949], ["Hf", 0.8105, 0.8267, 0.7044], ["O", 0.9587, 0.312, 0.0055], ["Al", 0.0163, 0.9627, 0.1842], ["O", 0.2666, 0.7164, 0.3481], ["O", 0.2804, 0.1416, 0.9189], ["Hf", 0.8965, 0.5441, 0.3094], ["Hf", 0.7253, 0.7397, 0.4245], ["Al", 0.2516, 0.2241, 0.5935], ["O", 0.7709, 0.2456, 0.2263], ["Hf", 0.2393, 0.9135, 0.325], ["O", 0.8869, 0.7124, 0.3493], ["O", 0.389, 0.2636, 0.6595], ["O", 0.0845, 0.6435, 0.0735], ["O", 0.4135, 0.883, 0.9022], ["O", 0.7414, 0.5506, 0.8444], ["O", 0.4844, 0.6071, 0.9131], ["O", 0.4316, 0.4366, 0.118], ["O", 0.8328, 0.6964, 0.036], ["O", 0.1407, 0.1249, 0.6512], ["O", 0.31, 0.7061, 0.1139], ["O", 0.9676, 0.946, 0.6697], ["O", 0.6468, 0.9922, 0.6805], ["O", 0.9766, 0.1083, 0.8728], ["O", 0.6532, 0.0569, 0.2215], ["Hf", 0.6162, 0.9367, 0.8821], ["O", 0.0935, 0.5618, 0.2737], ["O", 0.6787, 0.3846, 0.0047], ["Hf", 0.8959, 0.5381, 0.7354], ["Hf", 0.9415, 0.0235, 0.4962], ["O", 0.9931, 0.3608, 0.7419], ["O", 0.6444, 0.584, 0.0732], ["O", 0.9081, 0.0956, 0.1261], ["O", 0.3526, 0.8951, 0.4749], ["O", 0.023, 0.1816, 0.4309], ["O", 0.7975, 0.8829, 0.5279], ["O", 0.1429, 0.0559, 0.241], ["O", 0.8089, 0.9067, 0.8694], ["O", 0.2049, 0.3974, 1.0], ["O", 0.9163, 0.9734, 0.3117], ["O", 0.7753, 0.6533, 0.6145], ["Al", 0.4338, 0.3994, 0.7367], ["Al", 0.6122, 0.2116, 0.195], ["O", 0.1213, 0.9475, 0.4719], ["O", 0.2976, 0.2402, 0.1788], ["O", 0.2917, 0.762, 0.6499], ["O", 0.8775, 0.1718, 0.6178], ["Al", 0.5398, 0.4787, 0.0133], ["O", 0.1888, 0.9475, 0.7975], ["Al", 0.6612, 0.0037, 0.5138], ["Al", 0.3403, 0.0171, 0.8457], ["Hf", 0.1677, 0.219, 0.3087], ["Al", 0.6046, 0.6212, 0.8032], ["O", 0.3888, 0.9414, 0.232], ["O", 0.307, 0.184, 0.4452], ["O", 0.9774, 0.4404, 0.4341], ["O", 0.7184, 0.0804, 0.9633], ["Al", 0.0621, 0.037, 0.763], ["O", 0.8729, 0.4779, 0.1428], ["O", 0.9545, 0.5304, 0.9195], ["Hf", 0.6417, 0.4987, 0.5398], ["Hf", 0.0587, 0.4598, 0.0682], ["O", 0.2904, 0.5682, 0.5392]]}, "structure_after_r2scan": {"lattice_angstrom": [[10.794, 0.019, 0.019], [0.019, 11.18, 0.04], [0.019, 0.04, 11.332]], "sites_fractional": [["Al", 0.8024, 0.0849, 0.2789], ["O", 0.5475, 0.511, 0.6999], ["O", 0.5049, 0.0867, 0.849], ["Al", 0.7588, 0.2589, 0.683], ["O", 0.274, 0.3996, 0.3406], ["O", 0.5581, 0.6627, 0.4916], ["O", 0.6088, 0.8559, 0.0497], ["Hf", 0.3855, 0.7277, 0.4889], ["O", 0.6655, 0.7552, 0.2456], ["O", 0.164, 0.346, 0.5485], ["O", 0.4696, 0.3573, 0.8926], ["O", 0.0443, 0.3181, 0.2108], ["O", 0.7662, 0.0865, 0.4327], ["O", 0.5099, 0.2662, 0.3002], ["Hf", 0.2318, 0.9371, 0.615], ["Al", 0.8761, 0.0174, 0.9696], ["Hf", 0.1636, 0.4967, 0.4423], ["O", 0.6372, 0.7717, 0.787], ["Al", 0.3887, 0.3568, 0.2405], ["Hf", 0.3385, 0.2692, 0.0083], ["O", 0.3676, 0.0322, 0.6846], ["Al", 0.6897, 0.7255, 0.0959], ["Al", 0.5109, 0.1162, 0.6827], ["O", 0.7943, 0.2716, 0.8319], ["Hf", 0.2038, 0.6131, 0.7069], ["O", 0.1167, 0.8381, 0.222], ["O", 0.7373, 0.5453, 0.3924], ["O", 0.0523, 0.5601, 0.6241], ["O", 0.5301, 0.3758, 0.4979], ["Hf", 0.9938, 0.7326, 0.9564], ["Hf", 0.5577, 0.9096, 0.2279], ["O", 0.1875, 0.6947, 0.87], ["O", 0.3, 0.4826, 0.756], ["O", 0.7973, 0.3998, 0.6133], ["Al", 0.9505, 0.2659, 0.8611], ["Al", 0.7842, 0.521, 0.0083], ["O", 0.5228, 0.2066, 0.0649], ["Hf", 0.9816, 0.3099, 0.5622], ["O", 0.5966, 0.8927, 0.4056], ["O", 0.6058, 0.2436, 0.7201], ["O", 0.9441, 0.7143, 0.7805], ["Hf", 0.6279, 0.2329, 0.911], ["Al", 0.9121, 0.2542, 0.141], ["O", 0.9818, 0.902, 0.0334], ["O", 0.5403, 0.1174, 0.5234], ["Al", 0.4711, 0.2372, 0.4519], ["Al", 0.1831, 0.6936, 0.2059], ["Hf", 0.3503, 0.7223, 0.9486], ["Hf", 0.8112, 0.8208, 0.7042], ["O", 0.9546, 0.3124, 0.0046], ["Al", 0.0166, 0.9633, 0.1828], ["O", 0.2863, 0.7321, 0.3405], ["O", 0.2733, 0.1346, 0.9254], ["Hf", 0.9028, 0.5455, 0.3084], ["Hf", 0.7249, 0.7409, 0.4165], ["Al", 0.2525, 0.2212, 0.5946], ["O", 0.774, 0.2428, 0.226], ["Hf", 0.241, 0.9205, 0.3273], ["O", 0.8914, 0.7128, 0.3492], ["O", 0.3851, 0.2624, 0.6689], ["O", 0.0875, 0.6415, 0.0811], ["O", 0.4131, 0.8826, 0.8973], ["O", 0.7431, 0.5468, 0.8498], ["O", 0.4844, 0.6025, 0.9102], ["O", 0.4286, 0.4341, 0.1171], ["O", 0.8317, 0.6942, 0.0295], ["O", 0.1331, 0.1259, 0.6485], ["O", 0.3167, 0.7101, 0.1108], ["O", 0.9672, 0.9441, 0.6656], ["O", 0.6392, 0.9888, 0.6794], ["O", 0.9758, 0.1088, 0.8726], ["O", 0.6527, 0.0567, 0.2187], ["Hf", 0.6149, 0.9362, 0.8788], ["O", 0.1014, 0.5754, 0.2903], ["O", 0.6793, 0.3823, 0.0064], ["Hf", 0.8975, 0.5364, 0.7377], ["Hf", 0.9385, 0.0228, 0.4955], ["O", 0.9956, 0.3571, 0.7418], ["O", 0.64, 0.5823, 0.0754], ["O", 0.9123, 0.0925, 0.1225], ["O", 0.3522, 0.905, 0.4787], ["O", 0.0181, 0.1829, 0.4307], ["O", 0.7915, 0.8771, 0.5294], ["O", 0.1408, 0.0598, 0.2443], ["O", 0.8125, 0.9063, 0.8643], ["O", 0.2065, 0.3926, 0.9932], ["O", 0.915, 0.9731, 0.3106], ["O", 0.7769, 0.6453, 0.6273], ["Al", 0.4337, 0.3963, 0.7405], ["Al", 0.6124, 0.2111, 0.192], ["O", 0.1172, 0.9493, 0.4707], ["O", 0.2955, 0.2406, 0.1807], ["O", 0.2912, 0.7675, 0.6485], ["O", 0.8729, 0.1691, 0.6175], ["Al", 0.5372, 0.4763, 0.0126], ["O", 0.183, 0.948, 0.7963], ["Al", 0.6537, 0.9987, 0.5145], ["Al", 0.3345, 0.0166, 0.8447], ["Hf", 0.1649, 0.2212, 0.3111], ["Al", 0.6068, 0.6176, 0.8012], ["O", 0.3886, 0.9574, 0.2308], ["O", 0.3073, 0.1848, 0.4475], ["O", 0.9772, 0.4364, 0.433], ["O", 0.7185, 0.0773, 0.9615], ["Al", 0.0548, 0.0383, 0.7599], ["O", 0.8753, 0.4857, 0.1433], ["O", 0.9632, 0.5306, 0.9192], ["Hf", 0.6433, 0.4984, 0.5409], ["Hf", 0.0601, 0.4597, 0.062], ["O", 0.2891, 0.581, 0.5349]]}, "run_times": ["r²SCAN and HSE06 on the channel's crystal in our DFT code (8 atoms): 52 s on 16 vCPUs (AMD EPYC).", "melt, quench and vibrations of the glass with PET-MAD, 6 runs (110 atoms): 1,183 to 3,055 s each on 4 vCPUs (AMD EPYC, Intel Xeon).", "r²SCAN relaxation of the glass in our DFT code, 6 runs (110 atoms): 103 to 421 s each on 16 vCPUs (AMD EPYC, Intel Xeon).", "levels of the glass in our DFT code, once with HSE06 and twice with dielectric-dependent PBE0, 6 runs (110 atoms): 289 to 497 s each on 16 vCPUs (AMD EPYC).", "melt and quench of the insulator on the channel with PET-MAD, 10 runs (265 atoms): 637 to 1,677 s each on 16 vCPUs (AMD EPYC, Intel Xeon).", "r²SCAN relaxation of the stack in our DFT code, 10 runs (265 atoms): 443 to 1,024 s each on 16 vCPUs (AMD EPYC, Intel Xeon)."]}